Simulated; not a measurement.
{"formula": "K4ZnO3", "space_group": "P-1", "property": "refractive index and optical absorption", "method": {"name": "r²SCAN by independent particles, moved to HSE06's gap, without excitons, local fields, phonons or spin–orbit coupling", "program": "dft", "known_error": "In our tests on 54 crystals with direct gaps over 1.2 eV, it missed the refractive index measured below the gap by 3% on average, while Abbe numbers were about a quarter too high, and absorption near the edge was often only half the measured."}, "notes": ["The onsets share the error of HSE06's gap. In our tests on 31 oxides and halides of Zn, Cd, Ga, In, Ge, Sn or Sb, HSE06's gap was nearly always narrower than the measured one, by 0.55 eV on average.", "The remaining notes are on the crystal's structure and ground state.", "The gap of an oxide of Zn, Cd, In or tetravalent Sn in r²SCAN is often half the real one."], "values": {"refractive_index_at_long_wavelengths": 1.7, "electronic_permittivity": 2.9, "refractive_index_at_589_nm": 1.75, "refractive_index_at_589_nm_by_polarisation": {"at 43° from b": 1.71, "at 31° from a": 1.76, "at 36° from c": 1.77}, "birefringence_at_long_wavelengths": 0.042, "birefringence_at_589_nm": 0.058, "abbe_number": 19, "onset_of_direct_absorption_at_1_per_μm_eV": 3.31, "onset_above_band_gap_eV": 0.07, "onset_of_direct_absorption_at_10_per_μm_eV": 4.63, "direct_absorption_at_589_nm_per_μm": 0, "efficiency_of_an_ideal_solar_cell_0.5_μm_thick_by_direct_absorption_percent": 2.2}, "structure": {"cell": {"a": 6.916, "b": 8.788, "c": 10.927, "alpha": 77.59, "beta": 89.22, "gamma": 70.69}, "sites": [["K", "2i", 0.0086, 0.4672, 0.1985], ["K", "2i", 0.1218, 0.9103, 0.6669], ["K", "2i", 0.1273, 0.0838, 0.8836], ["K", "2i", 0.1892, 0.3553, 0.584], ["K", "2i", 0.2784, 0.6565, 0.9869], ["K", "2i", 0.3383, 0.1235, 0.3782], ["K", "2i", 0.395, 0.8652, 0.2057], ["K", "2i", 0.4782, 0.5575, 0.7046], ["Zn", "2i", 0.2137, 0.7196, 0.4399], ["Zn", "2i", 0.3337, 0.2304, 0.0608], ["O", "2i", 0.0586, 0.6794, 0.5806], ["O", "2i", 0.1058, 0.1585, 0.1088], ["O", "2i", 0.142, 0.6875, 0.2828], ["O", "2i", 0.3541, 0.3634, 0.9031], ["O", "2i", 0.4255, 0.8015, 0.4673], ["O", "2i", 0.4425, 0.8343, 0.8179]], "relaxed_in": "r²SCAN", "starting_structure": "a calculated one from the Materials Project"}, "ground_state": {"method": "r²SCAN", "program": "dft", "energy_above_hull_meV_per_atom": 0, "magnetic_order": "none"}, "notes_on_the_results": {"notes": ["Every transition is moved up by 0.98 eV, which makes the least direct gap 3.24 eV, as in HSE06. That is also its band gap.", "The transition across r²SCAN's least direct gap, at Γ, is forbidden or nearly so: its Kane energy 2|p|²/m is under 0.01 eV. The first transition at that point whose mean Kane energy is 1 eV or more lies 0.06 eV higher.", "Some polarisation reaches 1 per μm at 3.28 eV, and at 3.71 eV all of them do, a spread of 0.43 eV. The first polarisation lies at 13° from a and the last at 37° from b, 86° apart.", "Up to 10 eV, the mean ε₂, smoothed by 0.1 eV, has peaks of 2.2 at 6.8 eV, 2.5 at 8.1 eV and 2.1 at 9.0 eV."]}, "run_times": {"this_property": ["HSE06 single point with band energies (32 atoms, 18 k-points, bands at 7 k-points): 48 s on 32 vCPUs (AMD EPYC).", "r²SCAN single point with independent-particle optics (32 atoms, 36 k-points, 251 bands, k·p interpolation between the k-points): 53 s on 16 vCPUs (AMD EPYC).", "r²SCAN single point with independent-particle optics (32 atoms, 36 k-points, 1 k-point for the optics, 50 empty bands): 26 s on 16 vCPUs (AMD EPYC).", "Together these used 47 vCPU-minutes."]}}